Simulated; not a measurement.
{"formula": "KZnBi", "space_group": "P6_3/mmc", "property": "relaxed structure and formation energy", "method": {"name": "r²SCAN+rVV10", "program": "our DFT code"}, "notes": ["A learned potential took the relaxation's first steps, and DFT finished it. No distortion of lower symmetry was looked for, except any that an order of spins or orbitals brings, so the crystal may be unstable against one.", "The values with spin–orbit coupling rest on a further run, with no atom moved. All the others leave it out. In our tests on six compounds, our DFT code and VASP differed by 0.01 eV per atom on average in the coupling's effect on the formation energy.", "The hull is built from a list of measured and predicted phases of these elements, in the same method. Most of those were relaxed by a learned potential and then loosely by DFT, which in a few left the potential's cell as it was.", "Without spin–orbit coupling, which lowers free atoms of Tl, Pb, Bi and Po, the cohesive energy is too high.", "The formation energy is relative to bcc K, hcp Zn and rhombohedral Bi.", "Its two gaps alone don't show whether spin–orbit coupling has inverted the bands."], "caution": "Some of these results are doubtful; see the notes after them.", "values": {"formation_energy_eV_per_atom": -0.362, "energy_above_hull_meV_per_atom": 0, "cohesive_energy_eV_per_atom": 2.08, "band_gap_eV": 0.0, "states_at_fermi_level_per_eV_per_atom": null, "unenhanced_sommerfeld_coefficient_mJ_per_K2_per_mol_of_atoms": null, "density_g_per_cm3": 5.32, "volume_Å3_per_atom": 32.61, "magnetic_order": "none", "formation_energy_with_spin_orbit_eV_per_atom": -0.349, "band_gap_with_spin_orbit_eV": 0.32, "dimensions_of_bonding": 3, "is_polar": false, "nearest_neighbours_Å": {"Zn–Bi": 2.68, "K–Zn": 3.75}, "neighbours": {"K": "6 Zn at 3.75 Å and 6 Bi at 3.75 Å", "Zn": "3 Bi at 2.68 Å and 6 K at 3.75 Å", "Bi": "3 Zn at 2.68 Å and 6 K at 3.75 Å"}, "lowest_mixture_of_other_formulas": [{"formula": "KBi", "space_group": "P2_1/c", "share_of_atoms": 0.564, "formation_energy_eV_per_atom": -0.477, "structure_is_from": "the Materials Project"}, {"formula": "KZn13", "space_group": "Fm-3c", "share_of_atoms": 0.359, "formation_energy_eV_per_atom": -0.1, "structure_is_from": "the Materials Project"}, {"formula": "KBi2", "space_group": "Fd-3m", "share_of_atoms": 0.077, "formation_energy_eV_per_atom": -0.358, "structure_is_from": "the Materials Project"}], "energy_above_that_mixture_meV_per_atom": -29}, "structure": {"cell": {"a": 4.646, "c": 10.465}, "sites": [["K", "2a", 0, 0, 0], ["Zn", "2c", "1/3", "2/3", 0.25], ["Bi", "2d", "1/3", "2/3", 0.75]], "relaxed_in": "r²SCAN+rVV10", "before_relaxation": {"source": "a calculated one from the Alexandria database", "space_group": "P6_3/mmc", "cell": {"a": 4.74, "c": 10.821}, "sites": [["K", "2a", 0, 0, 0], ["Zn", "2c", "1/3", "2/3", 0.25], ["Bi", "2d", "1/3", "2/3", 0.75]]}}, "notes_on_the_results": {"notes": ["Learned potentials relaxed some other structures of this formula and put them higher, and DFT didn't calculate them, so one may still be lower. The nearest are in space groups P-6m2 and P4/nmm, and are estimated to lie about 15 and 15 meV per atom higher.", "The relaxed crystal is itself among the listed phases, one built by analogy with a form of KZnSb.", "No lower state came from starting with parallel spins.", "It has no gap, as the valence and conduction bands overlap, by at least 0.06 eV.", "Its bands, in r²SCAN+rVV10, touch or overlap only slightly, and that functional can close a real gap.", "No value is given for the states at the Fermi level or the Sommerfeld coefficient, since the states vary too steeply with energy there for an average to describe them."], "on_the_method": {"known_error": "On compounds with a large volume per atom in our tests, it missed measured formation enthalpies by 0.06 eV per atom and volumes by 1.7% on average. Its competing phases and elements may have used any of our builds. Put on one zero, their energies agreed within 0.13 meV per atom in nine of ten, but about one magnetic run in fifty ended in another state."}}, "run_times": {"relaxation_and_ground_state": ["The learned potential PET-MAD, first guess at the structure, which DFT may not use (6 atoms): 12 s on 4 vCPUs (AMD EPYC).", "Our DFT code, r²SCAN+rVV10 single point, 5 runs (6 atoms): from 9 s (256 k-points, spin-polarised, light settings) to 19 s (605 k-points) on 4 vCPUs (Intel Xeon), summing to 69 s.", "Our DFT code, r²SCAN+rVV10 relaxation (6 atoms, 256 k-points, 4 steps): 17 s on 4 vCPUs (Intel Xeon).", "Our DFT code, r²SCAN+rVV10 single point with band energies, 2 runs (6 atoms, 324 k-points): 4 s (bands at 114 k-points) and 20 s (bands at 322 k-points) on 16 vCPUs.", "Our DFT code, r²SCAN+rVV10 single point with band energies, 2 runs (6 atoms, 324 k-points): 11 s (bands at 22 k-points) and 11 s (bands at 16 k-points) on 4 vCPUs (Intel Xeon).", "Our DFT code, r²SCAN+rVV10 single point with density of states (6 atoms, 147 k-points, 1,176-point k-mesh for the density of states): 15 s on 4 vCPUs (Intel Xeon).", "Our DFT code, r²SCAN+rVV10+SOC single point with density of states (6 atoms, 147 k-points, 1,176-point k-mesh for the density of states): 14 s on 16 vCPUs (Intel Xeon).", "Our DFT code, r²SCAN+rVV10+SOC single point with band energies, 2 runs (6 atoms, 147 k-points): 6 s (bands at 8 k-points) and 8 s (with a search for the band edges over many further k-points) on 16 vCPUs (Intel Xeon).", "Together these used 23 vCPU-minutes."]}}